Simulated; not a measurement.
{"formula": "Cs2NaUCl6", "space_group": "Fm-3m", "property": "refractive index and optical absorption", "method": {"name": "r²SCAN+U by independent particles, moved to HSE06's gap, without excitons, local fields, phonons or spin–orbit coupling", "program": "dft", "known_error": "We have no test on magnets, and in our tests on 54 other crystals with direct gaps over 1.2 eV, it missed the refractive index measured below the gap by 3% on average."}, "notes": ["Spin–orbit coupling, which is left out, splits a partly filled f shell, and may change the gap and this spectrum markedly.", "The onsets share the error of HSE06's gap. We have no test on such magnets, and in our tests on four magnetic dioxides of actinides HSE06 missed the measured gap by 0.3 eV on average.", "The remaining notes are on the crystal's structure and ground state.", "The ground state's moments on uranium are the spins alone, without the orbital moments that spin–orbit coupling brings. The real moments on uranium, and their order, may be quite different, or they may vanish.", "In our tests on UO₂, CeO₂ and CeF₃, the gap in r²SCAN+U was about 1 to 3 eV too narrow (against the measured gaps in Chen and Kaltsoyannis, J. Phys. Chem. C 126, 11426, 2022; Lukens et al., Chemical Science, 2023; and Itoh et al., Journal of Luminescence, 2009).", "With spin–orbit coupling a gap in r²SCAN+U is usually too narrow, so it needn't be nearer the real one than the gap without.", "r²SCAN+U can choose the wrong magnetic order, or give one to a crystal that really has none."], "caution": "The crystal's structure or ground state is in some doubt; see the notes after the results.", "structure": {"cell": {"a": 10.972}, "sites": [["Cs", "8c", 0.25, 0.25, 0.25], ["Na", "4a", 0, 0, 0], ["U", "4b", 0.5, 0.5, 0.5], ["Cl", "24e", 0.2495, 0, 0]], "relaxed_in": "r²SCAN+U (U = 1 eV on uranium)", "starting_structure": "a calculated one from the Materials Project"}, "values": {"refractive_index_at_long_wavelengths": 1.69, "electronic_permittivity": 2.85, "refractive_index_at_589_nm": 1.73, "abbe_number": 18, "onset_of_direct_absorption_at_1_per_μm_eV": 3.08, "onset_above_band_gap_eV": 0.03, "onset_of_direct_absorption_at_10_per_μm_eV": 3.22, "direct_absorption_at_589_nm_per_μm": 0, "efficiency_of_an_ideal_solar_cell_0.5_μm_thick_by_direct_absorption_percent": 3.2}, "ground_state": {"method": "r²SCAN+U", "program": "dft", "energy_above_hull_meV_per_atom": 0, "magnetic_order": "ferromagnetic", "kind_of_order_is_decided_in_this_method": false}, "notes_on_the_results": {"notes": ["Every transition is moved up by 0.53 eV, which makes the least direct gap 3.08 eV, as in HSE06. The band gap in HSE06 is 3.05 eV, and without phonons nothing is absorbed between the two.", "The transition across r²SCAN+U's least direct gap, at Γ, is weak: its Kane energy 2|p|²/m is 0.28 eV, as a mean over polarisations. Several states lie at each end, and the Kane energy is summed over those at one end. No transition at that point up to 3.0 eV higher has a mean Kane energy of 1 eV.", "Up to 10 eV, the mean ε₂, smoothed, has peaks of 1.1 at 3.4 eV, 3.8 at 7.6 eV and 3.6 at 8.9 eV.", "Sunlight (AM1.5G) offers 1.6 mA/cm² above the band gap of 3.05 eV, of which a film 500 nm thick on a mirror, with no reflection at its front, absorbs 1.3. With only the radiative loss of a perfect absorber with that gap, a film's efficiency would be 3.2%.", "In a magnet one shift for all transitions is crude, and those within an ion's own shell, which colour many such crystals, are missing. With uranium, spin–orbit coupling could lower the edge by anything from almost nothing to about 1.2 eV, depending on which states form it. If p, d or f levels of uranium form a band edge, spin–orbit coupling mixes them, which can brighten a weak or forbidden transition, though not one that parity forbids. r²SCAN+U misplaces the f levels of uranium, so the transitions from or to them are unreliable.", "The remaining notes are on the crystal's structure and ground state.", "The magnetic order is undecided, since the lowest states are too close to rank with confidence. The spins lie 7.8 Å or more apart and hardly couple, so they would be paramagnetic at all but the lowest temperatures.", "The gap depends on the order: in r²SCAN+U and on the same k-points, another state, with opposed spins and no net moment, has a gap that is 0.11 eV wider."]}, "run_times": {"this_property": ["HSE06 single point with band energies, 2 runs (10 atoms, 3×3×3 k-mesh, bands at 3 k-points, spin-polarised): 77 s to 1.7 min each on 16 vCPUs (AMD EPYC).", "PBEsol+U single point, 3 runs (10 atoms, 2×2×2 k-mesh, spin-polarised): 5 to 12 s each on 4 vCPUs (AMD EPYC), summing to 24 s.", "PBEsol+U search for the lowest filling of the orbitals (10 atoms, 2×2×2 k-mesh, spin-polarised, light settings): 53 s on 4 vCPUs (AMD EPYC).", "r²SCAN+U single point with independent-particle optics, 2 runs (10 atoms, 128 k-points, spin-polarised): 28 s (1 k-point for the optics, 36 empty bands) and 5.4 min (70 empty bands) on 4 vCPUs (AMD EPYC).", "Together these used 77 vCPU-minutes."]}}